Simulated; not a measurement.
{"formula": "V2CrFe", "space_group": "P4/mmm", "property": "plasma frequency and Fermi velocity", "method": {"name": "r²SCAN", "program": "The DFT code and BoltzTraP2 26.3.1", "known_error": "In our tests on 28 metals, its plasma frequencies missed the measured ones by 13% in the median and were mostly too high, most of all in the magnets Fe and FeSn, at 1.7 and 2.6 times the measured."}, "notes": ["BoltzTraP2 interpolated the bands from 864 irreducible k-points. The sums over the Fermi surface are at 300 K, without spin–orbit coupling. The plasma frequency is Drude's, unscreened. All electrons are taken to have one mean free path λ, which isn't calculated. Correlations that make electrons heavier are left out.", "These are the figures of the magnetic order that is given, and can change much with that order.", "The remaining notes are on the crystal's structure and ground state.", "r²SCAN can give a metal moments that are too large, or that the real one lacks, and can choose the wrong order."], "structure": {"cell": {"a": 2.954, "c": 5.816}, "sites": [["V", "2g", 0, 0, 0.2502], ["Cr", "1c", 0.5, 0.5, 0], ["Fe", "1d", 0.5, 0.5, 0.5]], "relaxed_in": "r²SCAN", "starting_structure": "a calculated one from the Open Quantum Materials Database"}, "values": {"plasma_frequency_eV": 4.24, "rms_fermi_velocity_1e5_m_per_s": 4.36, "resistivity_times_mean_free_path_1e-16_ohm_m2": 13.0, "lowest_plasma_frequency_eV": 4.12, "highest_plasma_frequency_eV": 4.3, "resistivity_times_mean_free_path_along_best_axis_1e-16_ohm_m2": 12.6, "resistivity_times_mean_free_path_along_worst_axis_1e-16_ohm_m2": 13.7, "spin_polarisation_of_current_percent": -1}, "ground_state": {"method": "r²SCAN", "program": "dft", "energy_above_hull_meV_per_atom": 0, "magnetic_order": "ferrimagnetic"}, "notes_on_the_results": {"notes": ["The plasma frequency is 4.30 eV in the ab plane and 4.12 along c, with a root mean square of 4.24.", "The resistivity times λ is 12.6 × 10⁻¹⁶ Ω m² in the ab plane and 13.7 along c, with a harmonic mean of 13.0.", "The mean plasma frequency is 2.99 eV for the majority spin and 3.01 eV for the minority spin, which add in squares. In these sums the two spins have 0.21 and 0.25 states per eV and atom, with root-mean-square velocities of 4.53 and 4.22 × 10⁵ m/s. With one relaxation time, the current's spin polarisation is 1%, in favour of the minority spin."]}, "run_times": {"this_property": ["r²SCAN single point with band energies (4 atoms, 3,872 k-points, bands at 147 k-points, spin-polarised): 27 s on 4 vCPUs (Intel Xeon).", "r²SCAN single point with band energies, 4 runs (4 atoms, 3,872 k-points, spin-polarised): from 10 s (bands at 354 k-points) to 18 s (bands at 320 k-points) on 16 vCPUs, summing to 58 s.", "BoltzTraP2, band interpolation and Boltzmann transport, 3 runs (4 atoms, 9 bands): from 10 s (147 irreducible k-points) to 14 s (864 irreducible k-points) on 4 vCPUs (Intel Xeon), summing to 34 s.", "Together these used 20 vCPU-minutes."]}}